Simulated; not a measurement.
{"material": "amorphous SiO₂/largely crystalline HfO₂ with an oxide layer of Tc, at 10.9×10¹⁴ cations/cm²", "family": "thinner and thicker dipole layers between amorphous silica and largely crystalline hafnia", "design": {"dopant": "Tc", "codopant": null, "share": 50, "cations": 12}, "added_cations_1e14_per_cm2": {"Tc": 10.88}, "method": "Learned potentials made this structure. NEP89 quenched the two films, and PET-MAD relaxed them, and then, with every mass set to 25 u, melted the middle of the stack at 5000 K, held it at 3200 K for 4.5 ps, cooled it to 1400 K in 9 ps and then to 100 K, and relaxed it. r²SCAN at 500 eV (PAW, Γ point, dipole correction) then relaxed it for up to 12 steps, towards 0.12 eV/Å. Atoms tagged 0 stayed where the potentials put them, and those tagged 2 moved as one body. The undoped stacks' and crystalline oxides' values were calculated beforehand in the DFT code, with the same PAW files. A threshold shift is the vacuum step of a blank, which is the same stack with a layer of HfO₂, less this stack's. In trials with Tc alone, at eight cations a cell, no chain of bonds joined the silica to the hafnia in 8 of 11 cells. The shift of such a cell is that of two separate faces with the oxide between them, and not of a bonded gate stack. The blank's layer has as many cations as this one. What HSE06 adds to the blank is taken from a blank with eight. No cell was tested for whether bonds still join the silica to the hafnia.", "check_against_measurements": "At this dose the method failed its check. With La, Al and Y, mean shifts from the blank were 0.37 V off, where predicting no shift gives 0.29, though the three came out in the measured order. From the stack with no layer, which wasn't the check's zero, they were 0.20 V off. The measured values were interpolated or scaled from other doses, and the other elements and quantities are unchecked at this one. No measured shift was compared for Tc.", "limits": "There is no silicon channel, gate metal or fixed charge, and the layer was put at the interface by hand. The potentials have no explicit long-range electrostatics. PET-MAD's energies favour large dipoles more than r²SCAN's do, so it probably exaggerates differences between layers. The slab's free faces can set its gap. The melt's height is fixed by an assumed volume for each oxide, which the added thickness mostly repeats.", "note": "This is one small glass. Its step scatters from glass to glass by 0.6 to 1.2 V, depending on the layer, so only the mean of many is a prediction. A state's shares are as the DFT code divides it among the atoms, and another division would give other shares.", "zero_of_the_shifts": "The blank only adds HfO₂ to HfO₂, which should shift nothing, yet its vacuum step lies 0.41 ± 0.05 V from that of the stack with no layer, for an unknown cause. So the zero of these shifts is unsure by about that much, and those from the blank were mostly more negative than the measured ones.", "left_out_of_the_mean_because": "the gap was under 0.2 eV", "r2SCAN": {"vacuum_step_hafnia_less_silica_eV": 0.509, "slab_gap_eV": 0.028, "highest_filled_state_shares": {"O": 0.96, "Si": 0.0, "Hf": 0.04, "Tc": 0.0}, "lowest_empty_state_shares": {"O": 0.46, "Si": 0.02, "Hf": 0.0, "Tc": 0.52}, "threshold_shift_V": -2.34, "largest_force_left_eV_per_angstrom": 0.82, "dopants": {"Tc": {"effective_coordination_number": 3.87, "oxygen_bond_angstrom": 1.723, "share_of_its_oxygens_on_Si": 0.08, "share_of_its_oxygens_on_Hf": 0.27}}, "Si_O_Si_bridges": 46, "oxygens_on_one_Si": 4, "O_O_bonds": 0}, "structure_from_the_learned_potentials": {"cell_angstrom": [10.5, 10.5, 35.0], "elements": "O Si O Si O O O Si Si Si Si O O O O O O O Si O O O O O O O O Si Si O O O Si Si Si Si O O O O O Si O Si Si O O Si O O O Si Si Si O O Si O O O O O O O O O O Si Si O O Si O O O Hf Hf O O O O Hf Hf O O Hf O O O Hf Hf O Hf O O O O O O Hf Hf Hf O Hf Hf O O O O O O O O O Hf Hf Hf O O O O Hf Hf O O O Hf O O Hf O Hf Hf O Hf O O O O Hf O O O O Tc O Tc O O O O O O Tc O O O O O O O Tc O O Tc O Tc Tc Tc O O Tc O Tc O O O O O O O O Tc Tc O O O O O O O O O O O O O O", "tags": "000111001000100001110011001000101100001100001110000111111100111110111110122111221122221221111121112222111211111111122221222222111121212122122222111111111111111111111111111111111111111111111111111111", "positions_angstrom": [[5.39, 8.342, 5.667], [2.246, 3.444, 5.751], [2.34, 6.485, 7.735], [2.429, 8.934, 11.296], [9.087, 5.164, 10.536], [5.999, 0.416, 17.066], [1.194, 2.421, 5.034], [0.856, 8.887, 6.25], [7.81, 4.4, 9.894], [4.861, 2.137, 6.366], [2.404, 6.354, 6.106], [0.125, 1.775, 7.359], [9.542, 9.621, 10.31], [1.341, 10.381, 5.812], [5.27, 7.155, 7.983], [6.27, 3.005, 6.378], [5.158, 4.375, 8.226], [3.202, 3.728, 9.694], [1.741, 1.313, 11.047], [5.575, 6.62, 12.402], [3.773, 2.955, 5.459], [7.704, 4.504, 8.262], [9.195, 9.71, 13.006], [3.941, 4.75, 11.9], [3.962, 6.274, 5.738], [1.108, 8.76, 7.847], [2.478, 8.059, 9.94], [6.443, 4.4, 7.23], [5.823, 9.786, 6.281], [7.312, 9.922, 5.692], [7.23, 0.306, 10.049], [1.628, 7.661, 5.511], [5.53, 5.065, 11.976], [7.062, 2.808, 13.395], [0.986, 2.712, 8.339], [5.941, 8.342, 8.838], [6.418, 5.698, 6.238], [5.719, 9.681, 7.91], [2.715, 0.013, 11.042], [0.945, 8.809, 11.948], [4.353, 1.982, 7.917], [0.433, 1.247, 5.855], [5.031, 0.62, 5.808], [8.786, 10.09, 6.245], [10.241, 9.875, 11.744], [5.259, 8.342, 10.305], [3.577, 8.371, 12.283], [1.553, 7.498, 8.749], [9.752, 8.802, 5.982], [9.444, 0.815, 5.393], [1.853, 4.984, 5.416], [2.688, 4.021, 11.2], [0.125, 5.159, 10.012], [5.103, 8.068, 11.883], [0.35, 0.874, 11.784], [2.37, 2.567, 11.853], [6.844, 1.749, 10.646], [5.417, 2.367, 10.18], [0.121, 3.906, 8.986], [8.699, 10.322, 7.86], [7.545, 8.342, 9.108], [6.451, 4.949, 10.635], [6.155, 4.1, 13.103], [0.338, 6.624, 9.361], [1.474, 1.713, 9.513], [2.088, 3.343, 7.35], [1.324, 4.911, 11.105], [8.28, 9.79, 9.312], [4.53, 3.12, 9.03], [7.981, 2.818, 10.232], [6.819, 1.66, 12.274], [5.295, 6.881, 6.381], [9.568, 5.418, 20.79], [7.801, 0.537, 29.962], [7.473, 9.287, 28.149], [6.766, 5.769, 25.197], [1.383, 9.661, 22.304], [1.003, 7.538, 26.402], [10.242, 0.542, 29.911], [4.945, 9.294, 27.953], [5.864, 0.105, 21.932], [5.453, 2.274, 25.54], [1.111, 4.037, 28.438], [2.55, 4.036, 29.964], [4.992, 7.542, 29.911], [8.947, 5.787, 29.538], [4.665, 0.087, 14.714], [7.801, 4.037, 29.966], [2.224, 2.287, 28.15], [2.082, 2.159, 25.656], [3.306, 7.197, 23.432], [0.404, 6.821, 15.039], [10.251, 6.73, 22.404], [8.66, 5.549, 25.536], [2.551, 0.536, 29.964], [3.725, 3.503, 25.793], [6.932, 6.85, 23.368], [7.306, 9.82, 14.889], [7.473, 2.289, 28.151], [3.696, 5.787, 29.539], [3.697, 9.286, 29.538], [6.361, 4.039, 28.439], [0.028, 10.073, 20.771], [0.072, 5.88, 25.633], [6.877, 8.691, 22.278], [2.223, 9.287, 28.149], [2.157, 2.839, 23.611], [6.596, 7.483, 26.322], [7.805, 5.802, 18.611], [7.551, 2.386, 21.63], [8.946, 8.051, 21.925], [2.088, 5.938, 24.623], [9.274, 10.186, 18.364], [6.247, 4.057, 26.225], [0.316, 9.296, 25.491], [1.11, 0.537, 28.438], [8.947, 2.288, 29.539], [10.242, 4.043, 29.908], [10.196, 2.294, 27.954], [2.73, 5.497, 19.416], [7.802, 7.537, 29.963], [1.111, 7.538, 28.436], [8.946, 9.287, 29.538], [2.551, 7.536, 29.962], [10.195, 9.296, 27.952], [10.195, 5.796, 27.952], [7.07, 9.354, 25.865], [6.331, 4.573, 23.459], [1.489, 4.581, 21.815], [3.289, 5.371, 26.112], [2.223, 5.786, 28.149], [4.278, 10.358, 23.386], [6.361, 7.537, 28.438], [1.163, 0.498, 26.318], [6.36, 0.537, 28.437], [4.24, 5.734, 22.094], [7.474, 5.786, 28.152], [10.242, 7.542, 29.909], [6.309, 0.641, 26.364], [3.696, 2.286, 29.54], [4.946, 2.293, 27.955], [4.991, 4.041, 29.911], [4.992, 0.539, 29.91], [4.945, 5.796, 27.954], [9.252, 9.319, 19.79], [4.496, 3.274, 16.279], [0.124, 7.186, 16.659], [5.28, 1.739, 23.544], [6.187, 9.489, 24.152], [3.762, 3.21, 20.664], [6.715, 2.137, 14.841], [1.3, 4.192, 26.306], [10.071, 1.743, 15.415], [6.135, 0.466, 15.408], [4.728, 7.695, 16.541], [0.098, 5.718, 17.961], [9.466, 4.361, 15.956], [7.585, 9.442, 20.274], [6.632, 4.926, 15.814], [9.005, 7.617, 16.732], [1.337, 3.125, 19.422], [0.476, 3.232, 23.253], [1.552, 7.578, 22.082], [8.912, 9.521, 25.516], [2.372, 4.093, 20.331], [10.29, 7.412, 24.259], [9.28, 5.157, 19.075], [3.794, 6.872, 17.671], [5.98, 5.585, 22.002], [10.36, 2.392, 21.957], [10.24, 4.851, 23.564], [9.926, 3.278, 14.751], [2.887, 0.322, 22.071], [7.834, 8.453, 13.169], [0.971, 8.58, 17.061], [6.432, 7.029, 21.039], [7.935, 7.319, 14.372], [2.398, 6.358, 16.83], [8.622, 3.253, 13.422], [3.674, 1.027, 25.204], [0.382, 10.296, 23.772], [3.434, 7.985, 18.866], [7.084, 1.314, 22.814], [5.718, 4.175, 17.017], [6.135, 9.044, 12.724], [6.675, 3.128, 17.909], [4.96, 5.466, 18.099], [7.444, 2.055, 24.37], [8.201, 10.482, 22.767], [9.754, 7.75, 19.35], [4.668, 8.407, 22.54], [4.549, 6.355, 24.934], [2.674, 8.994, 24.061], [10.461, 2.438, 24.693], [6.379, 4.475, 20.822], [9.154, 3.516, 18.87], [8.203, 7.614, 11.768], [0.89, 3.759, 14.092]]}, "structure_after_r2SCAN": {"cell_angstrom": [10.5, 10.5, 35.0], "elements": "O Si O Si O O O Si Si Si Si O O O O O O O Si O O O O O O O O Si Si O O O Si Si Si Si O O O O O Si O Si Si O O Si O O O Si Si Si O O Si O O O O O O O O O O Si Si O O Si O O O Hf Hf O O O O Hf Hf O O Hf O O O Hf Hf O Hf O O O O O O Hf Hf Hf O Hf Hf O O O O O O O O O Hf Hf Hf O O O O Hf Hf O O O Hf O O Hf O Hf Hf O Hf O O O O Hf O O O O Tc O Tc O O O O O O Tc O O O O O O O Tc O O Tc O Tc Tc Tc O O Tc O Tc O O O O O O O O Tc Tc O O O O O O O O O O O O O O", "tags": "000111001000100001110011001000101100001100001110000111111100111110111110122111221122221221111121112222111211111111122221222222111121212122122222111111111111111111111111111111111111111111111111111111", "positions_angstrom": [[5.39, 8.342, 5.667], [2.246, 3.444, 5.751], [2.34, 6.485, 7.735], [2.421, 8.942, 11.297], [9.101, 5.174, 10.534], [6.292, 0.714, 17.169], [1.194, 2.421, 5.034], [0.856, 8.887, 6.25], [7.818, 4.414, 9.899], [4.861, 2.137, 6.366], [2.404, 6.354, 6.106], [0.125, 1.775, 7.359], [9.559, 9.616, 10.294], [1.341, 10.381, 5.812], [5.27, 7.155, 7.983], [6.27, 3.005, 6.378], [5.158, 4.375, 8.226], [3.226, 3.722, 9.698], [1.755, 1.324, 11.035], [5.566, 6.659, 12.376], [3.773, 2.955, 5.459], [7.704, 4.504, 8.262], [9.183, 9.849, 12.977], [3.981, 4.729, 11.905], [3.962, 6.274, 5.738], [1.108, 8.76, 7.847], [2.469, 8.06, 9.941], [6.443, 4.4, 7.23], [5.823, 9.786, 6.281], [7.312, 9.922, 5.692], [7.259, 0.326, 10.09], [1.628, 7.661, 5.511], [5.558, 5.109, 11.97], [7.041, 2.863, 13.468], [0.986, 2.712, 8.339], [5.941, 8.342, 8.838], [6.418, 5.698, 6.238], [5.719, 9.681, 7.91], [2.714, 0.018, 11.023], [0.936, 8.835, 11.942], [4.353, 1.982, 7.917], [0.433, 1.247, 5.855], [5.031, 0.62, 5.808], [8.786, 10.09, 6.245], [10.238, 9.905, 11.733], [5.266, 8.382, 10.306], [3.572, 8.386, 12.273], [1.553, 7.498, 8.749], [9.752, 8.802, 5.982], [9.444, 0.815, 5.393], [1.853, 4.984, 5.416], [2.716, 4.025, 11.203], [0.138, 5.163, 10.01], [5.112, 8.119, 11.894], [0.352, 0.902, 11.74], [2.386, 2.571, 11.847], [6.864, 1.77, 10.69], [5.441, 2.363, 10.18], [0.121, 3.906, 8.986], [8.699, 10.322, 7.86], [7.545, 8.352, 9.107], [6.457, 4.976, 10.615], [6.252, 4.207, 13.106], [0.335, 6.622, 9.343], [1.502, 1.724, 9.499], [2.088, 3.343, 7.35], [1.359, 4.921, 11.075], [8.283, 9.797, 9.324], [4.549, 3.112, 9.037], [7.994, 2.838, 10.254], [6.825, 1.725, 12.322], [5.295, 6.881, 6.381], [10.318, 6.787, 20.776], [8.674, 1.933, 30.032], [8.346, 10.683, 28.218], [7.598, 7.184, 25.286], [2.211, 11.074, 22.318], [1.906, 8.92, 26.467], [11.114, 1.938, 29.981], [5.817, 10.689, 28.022], [6.672, 1.441, 21.981], [6.39, 3.669, 25.568], [1.983, 5.433, 28.507], [3.423, 5.431, 30.033], [5.864, 8.937, 29.98], [9.819, 7.183, 29.607], [4.548, 0.175, 15.116], [8.674, 5.433, 30.036], [3.096, 3.683, 28.219], [3.08, 3.545, 25.842], [4.089, 8.583, 23.517], [0.807, 7.881, 15.048], [11.137, 8.095, 22.47], [9.506, 7.038, 25.576], [3.424, 1.932, 30.033], [4.648, 4.936, 25.854], [7.777, 8.223, 23.417], [7.342, 10.131, 14.778], [8.346, 3.684, 28.22], [4.568, 7.182, 29.608], [4.569, 10.681, 29.607], [7.233, 5.434, 28.508], [0.911, 11.344, 20.711], [0.928, 7.281, 25.719], [7.762, 10.063, 22.345], [3.096, 10.683, 28.219], [2.709, 4.14, 23.868], [7.452, 8.909, 26.391], [8.498, 7.017, 18.709], [8.286, 3.76, 21.634], [9.796, 9.366, 21.946], [2.915, 7.276, 24.673], [10.056, 11.658, 18.377], [7.168, 5.447, 26.298], [1.276, 10.69, 25.457], [1.982, 1.933, 28.508], [9.82, 3.683, 29.609], [11.114, 5.438, 29.977], [11.068, 3.69, 28.023], [3.53, 7.368, 19.571], [8.674, 8.933, 30.032], [1.984, 8.933, 28.505], [9.819, 10.683, 29.608], [3.423, 8.931, 30.031], [11.068, 10.692, 28.021], [11.067, 7.192, 28.022], [8.009, 10.764, 25.927], [7.054, 5.99, 23.579], [2.29, 6.24, 21.875], [4.124, 6.787, 26.176], [3.096, 7.181, 28.218], [5.108, 11.699, 23.506], [7.233, 8.933, 28.507], [2.026, 1.922, 26.36], [7.233, 1.932, 28.506], [4.987, 7.124, 22.185], [8.346, 7.182, 28.221], [11.115, 8.938, 29.978], [7.236, 2.051, 26.436], [4.569, 3.682, 29.609], [5.818, 3.688, 28.024], [5.864, 5.437, 29.98], [5.864, 1.934, 29.979], [5.817, 7.191, 28.023], [10.067, 10.692, 19.742], [4.721, 4.003, 17.07], [0.456, 8.47, 16.589], [6.081, 3.081, 23.588], [7.126, 10.925, 24.214], [4.201, 4.756, 20.326], [6.425, 2.3, 14.878], [2.133, 5.552, 26.375], [10.677, 1.843, 15.188], [6.118, 0.604, 15.516], [5.783, 8.445, 16.313], [0.499, 6.952, 17.702], [9.77, 4.262, 16.085], [8.433, 10.807, 20.311], [7.007, 5.142, 16.07], [9.37, 9.034, 16.533], [1.703, 5.325, 19.317], [1.029, 4.527, 23.468], [2.399, 9.009, 22.12], [9.858, 10.84, 25.586], [2.978, 5.912, 20.3], [11.212, 8.803, 24.295], [9.961, 6.32, 19.129], [4.735, 8.061, 17.617], [6.747, 7.012, 22.112], [11.1, 3.88, 21.982], [11.023, 6.24, 23.664], [10.136, 3.357, 14.724], [3.754, 1.699, 22.174], [7.814, 8.629, 13.312], [1.466, 9.771, 16.909], [7.138, 8.472, 21.126], [8.017, 7.563, 14.548], [3.245, 7.725, 16.908], [8.615, 3.155, 13.656], [4.601, 2.405, 25.369], [1.178, 11.727, 23.75], [4.654, 9.478, 18.502], [7.878, 2.67, 22.82], [6.105, 4.873, 17.493], [6.078, 9.102, 12.782], [7.006, 3.947, 18.556], [5.63, 6.513, 18.248], [8.235, 3.483, 24.358], [9.057, 11.884, 22.724], [10.45, 9.124, 19.173], [5.49, 9.786, 22.737], [5.361, 7.806, 25.044], [3.409, 10.386, 24.189], [10.708, 3.746, 24.7], [7.166, 5.902, 20.944], [9.689, 4.686, 19.048], [8.134, 7.7, 11.94], [0.828, 4.143, 13.847]]}, "run_times": ["melt and quench of 2 cells with the learned potential PET-MAD, 64 runs (198 atoms): 2,517 to 8,341 s each on 4 vCPUs (AMD EPYC, Intel Xeon).", "r²SCAN relaxation, 91 runs (198 atoms): 390 to 1,770 s each on 16 vCPUs (AMD EPYC, Intel Xeon).", "HSE06 single point (198 atoms): 1,706 s on 16 vCPUs (AMD EPYC).", "r²SCAN relaxation, 2 runs (198 atoms): 1,779 to 1,845 s each on 16 vCPUs (AMD EPYC, Intel Xeon)."]}